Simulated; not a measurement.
{"formula": "Sc2As", "space_group": "P-62m", "property": "relaxed structure and formation energy", "method": {"name": "r²SCAN", "program": "dft", "known_error": "On compounds other than oxides and halides in our tests, it missed measured formation enthalpies by 0.06 eV per atom and volumes by 1.6% on average. Its competing phases and elements may have used any of our builds. Put on one zero, their energies agreed within 0.13 meV per atom in nine of ten, but about one magnetic run in fifty ended in another state."}, "notes": ["A learned potential took the relaxation's first steps, and DFT finished it. No distortion of lower symmetry was looked for, except any that an order of spins or orbitals brings, so the crystal may be unstable against one.", "The hull is built from a list of measured and predicted phases of these elements, in the same method. Most of those were relaxed by a learned potential and then loosely by DFT, which in a few left the potential's cell as it was.", "In our tests the cohesive energies of 22 transition metals missed by 0.4 eV per atom on average, and a compound carries its elements' errors in proportion.", "The states at the Fermi level are averaged over about 0.1 eV.", "A label such as Sc1 counts that element's sites, in the structure's order."], "caution": "Some of these results are doubtful; see the notes after them.", "structure": {"cell": {"a": 7.305, "c": 3.879}, "sites": [["Sc", "3f", 0.4056, 0, 0], ["Sc", "3g", 0.743, 0, 0.5], ["As", "1a", 0, 0, 0], ["As", "2d", "1/3", "2/3", 0.5]], "relaxed_in": "r²SCAN", "before_relaxation": {"source": "a calculated one from the Alexandria database", "space_group": "P-62m", "cell": {"a": 7.348, "c": 3.859}, "sites": [["Sc", "3f", 0.4018, 0, 0], ["Sc", "3g", 0.7395, 0, 0.5], ["As", "1a", 0, 0, 0], ["As", "2d", "1/3", "2/3", 0.5]]}}, "values": {"formation_energy_eV_per_atom": -1.082, "energy_above_hull_meV_per_atom": 25, "cohesive_energy_eV_per_atom": 4.72, "band_gap_eV": 0.0, "states_at_fermi_level_per_eV_per_atom": 0.49, "unenhanced_sommerfeld_coefficient_mJ_per_K2_per_mol_of_atoms": 1.14, "density_g_per_cm3": 4.58, "volume_Å3_per_atom": 19.91, "magnetic_order": "ferromagnetic", "kind_of_order_is_decided_in_this_method": true, "net_moment_μB_per_formula_unit": 1.04, "dimensions_of_bonding": 3, "is_polar": false, "nearest_neighbours_Å": {"Sc–As": 2.7}, "neighbours": {"Sc1": "5 As (4 at 2.95 and 1 at 2.96 Å) and 6 Sc (2 at 3.14 and 4 at 3.24 Å)", "Sc2": "4 As (2 at 2.70 and 2 at 2.76 Å) and 8 Sc (2 at 3.14, 4 at 3.24 and 2 at 3.25 Å) [ScAs₄ tetrahedron, angles 92 to 117°]", "As1": "9 Sc (6 at 2.70 and 3 at 2.96 Å) [AsSc₉ tricapped trigonal prism]", "As2": "9 Sc (3 at 2.76 and 6 at 2.95 Å)"}, "lowest_mixture_of_other_formulas": [{"formula": "Sc7As3", "space_group": "I4/mcm", "share_of_atoms": 0.556, "formation_energy_eV_per_atom": -0.996, "structure_is_from": "the Materials Project"}, {"formula": "Sc5As3", "space_group": "Pnma", "share_of_atoms": 0.444, "formation_energy_eV_per_atom": -1.244, "structure_is_from": "the Materials Project"}], "energy_above_that_mixture_meV_per_atom": 25}, "notes_on_the_results": {"notes": ["Through its 5 As, Sc1 shares edges with 12 Sc, and corners with 16 Sc (Sc–As–Sc 120 to 139°). Through its 4 As, Sc2 shares edges with 8 Sc, and corners with 16 Sc (Sc–As–Sc 92 to 139°).", "The formation energy is relative to hcp Sc (ferromagnetic in r²SCAN, unlike the real metal; the moments lower that metal by about 40 meV per Sc atom) and black As (not its usual form).", "Another structure of this formula, one built by analogy with a form of Sc₂Sb, in space group P4/nmm, lies 23 meV per atom below the crystal. That structure has a formation energy of −1.105 eV per atom and 19.9 Å³ per atom, and is listed with 6 atoms in its primitive cell. On its own mesh of k-points, that structure's gap is zero in r²SCAN (a full calculation may find another magnetic order, and a gap that differs by about 1 eV).", "DFT often gives a metal weak moments that the real one lacks, so this one's may not be real."]}, "run_times": {"relaxation_and_ground_state": ["The learned potential PET-MAD, first guess at the structure, which DFT may not use (9 atoms): 10 s on 4 vCPUs (AMD EPYC).", "r²SCAN single point, 6 runs (9 atoms): from 27 s (360 k-points, light settings) to 2.2 min (637 k-points, spin-polarised) on 4 vCPUs, summing to 6.5 min.", "r²SCAN single point, 5 runs (spin-polarised): from 23 s to 58 s (both of those: 9 atoms, 360 k-points, light settings) on 16 vCPUs, summing to 3.1 min.", "r²SCAN relaxation, 2 runs (spin-polarised): 28 s (9 atoms, 250 k-points, 6 steps) and 66 s (18 atoms, 312 k-points, 4 steps) on 16 vCPUs.", "r²SCAN single point with band energies (9 atoms, 624 k-points, bands at 128 k-points, spin-polarised): 52 s on 16 vCPUs (Intel Xeon).", "Together these used 1.9 vCPU-hours."]}}